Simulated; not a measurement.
{"formula": "MgSnTeO6", "space_group": "P321", "property": "Seebeck coefficient against doping and temperature", "of": {"carriers": "holes"}, "method": {"name": "Boltzmann equation at a constant relaxation time, on r²SCAN's bands with spin–orbit coupling", "program": "The DFT code and BoltzTraP2 26.3.1", "known_error": "In our only tests with gaps over 1 eV in r²SCAN, on three oxides and TiCoSb, whose gaps reach 2.2 eV, it fell short of all 14 measured coefficients, typically by a third."}, "notes": ["BoltzTraP2 interpolated the bands from 51 k-points that symmetry leaves distinct, and misses further points near the edges by about 2 meV.", "Each mass is that of one parabolic band with as many holes and the same conductivity or Seebeck coefficient.", "While one sign of carrier conducts, the coefficient depends on how the relaxation time changes with energy, and not on its length. The second set of values has scattering in proportion to the density of states, which in doped crystals missed measurements by more, nearly always falling short, and sometimes had the wrong sign.", "Doping only moves the Fermi level in the static crystal's bands, which is crude at 10²¹ per cm³. Phonon drag and polarons are left out, and whether the crystal can be so doped or so heated isn't calculated.", "The remaining notes are on the crystal's structure and ground state.", "The gap in r²SCAN is typically 20 to 30% too narrow, by our tests."], "caution": "Some of these results are doubtful; see the notes after them.", "structure": {"cell": {"a": 8.748, "c": 4.696}, "sites": [["Mg", "3e", 0.3669, 0, 0], ["Sn", "3f", 0.6979, 0, 0.5], ["Te", "1a", 0, 0, 0], ["Te", "2d", "1/3", "2/3", 0.4879], ["O", "6g", 0.0937, 0.2105, 0.2246], ["O", "6g", 0.1227, 0.5845, 0.2639], ["O", "6g", 0.2211, 0.454, 0.7173]], "relaxed_in": "r²SCAN", "starting_structure": "a guess, made by putting other elements into another crystal's structure, and relaxing or resizing it with learned potentials"}, "values": {"net_doping_per_cm3": [1e+18, 1e+19, 1e+20, 1e+21], "seebeck_coefficient_microvolt_per_K": {"300 K": [813, 615, 416, 214], "600 K": [848, 649, 450, 250], "900 K": [875, 677, 478, 279]}, "seebeck_coefficient_with_scattering_by_density_of_states_microvolt_per_K": {"300 K": [811, 612, 414, 215], "600 K": [861, 663, 464, 266], "900 K": [891, 693, 494, 296]}, "seebeck_coefficient_by_axis_microvolt_per_K": {"a": {"300 K": [814, 616, 418, 223], "600 K": [902, 704, 505, 310], "900 K": [944, 746, 547, 350]}, "c": {"300 K": [813, 615, 416, 213], "600 K": [841, 643, 444, 243], "900 K": [864, 666, 467, 267]}}, "conductivity_over_relaxation_time_1e18_per_ohm_m_s": {"300 K": [0.0032, 0.032, 0.31, 3.0], "600 K": [0.0022, 0.022, 0.22, 2.1], "900 K": [0.0017, 0.017, 0.17, 1.7]}, "conductivity_over_relaxation_time_by_axis_1e18_per_ohm_m_s": {"a": {"300 K": [0.00039, 0.0039, 0.039, 0.37], "600 K": [0.00034, 0.0034, 0.034, 0.34], "900 K": [0.00036, 0.0036, 0.036, 0.37]}, "c": {"300 K": [0.0087, 0.087, 0.86, 8.3], "600 K": [0.0059, 0.059, 0.58, 5.6], "900 K": [0.0044, 0.044, 0.44, 4.2]}}, "fermi_level_below_the_valence_band_top_eV": {"300 K": [-0.2, -0.14, -0.08, -0.02], "600 K": [-0.44, -0.32, -0.2, -0.07], "900 K": [-0.69, -0.51, -0.33, -0.14]}, "conductivity_mass_in_electron_masses": {"300 K": [8.9, 8.9, 9.0, 9.3], "600 K": [13, 13, 13, 14], "900 K": [16, 16, 16, 17]}, "seebeck_mass_in_electron_masses": {"300 K": [12, 12, 12, 11], "600 K": [7.8, 7.8, 7.7, 7.3], "900 K": [6.4, 6.4, 6.4, 6.2]}, "highest_power_factor_over_relaxation_time_1e10_W_per_m_K2_s": {"300 K": 14, "600 K": 13, "900 K": 13}, "doping_at_that_power_factor_per_cm3": {"300 K": 1e+21, "600 K": 1e+21, "900 K": 1e+21}, "seebeck_coefficient_at_that_power_factor_microvolt_per_K": {"300 K": 214, "600 K": 250, "900 K": 279}, "gap_of_these_bands_eV": 2.94}, "ground_state": {"method": "r²SCAN", "program": "dft", "energy_above_hull_meV_per_atom": 0, "magnetic_order": "none"}, "notes_on_the_results": {"notes": ["The holes are so heavy that they may hop rather than move in bands, which the calculation assumes.", "The bands have a gap of 2.94 eV, against a gap of 2.94 eV without spin–orbit coupling.", "Within 0.3 eV of their top, the valence bands have maxima at a point near k = (0, 0.46, 0.32) (2 valleys), at a point near k = (0, 0.21, 0.31) (2 valleys, 0.03 eV lower), at A (one valley, 0.12 eV lower), at M (3 valleys, 0.13 eV lower) and further off at other points. Here k is in the reciprocal axes of the conventional cell. Valleys with a barrier of under 15 meV between them count as one.", "The values without an axis are for grains of all orientations side by side. It can conduct under 5% as well in the plane of a and b as it does at best, so the coefficient there is of little use.", "The highest power factor is sought among the dopings of 10¹⁷ to 10²¹ per cm³ that give the coefficient the carriers' own sign, and leave the Fermi level within 0.5 eV of the gap. At 300, 600 and 900 K it is still rising at one of those limits."]}, "run_times": {"this_property": ["r²SCAN+SOC single point with band energies, 3 runs (27 atoms, 36 k-points): from 43 s (bands at 27 k-points) to 62 s (bands at 48 k-points) on 16 vCPUs (Intel Xeon), summing to 2.5 min.", "BoltzTraP2, band interpolation and Boltzmann transport (27 atoms, 38 bands, 51 irreducible k-points): 6 s on 4 vCPUs (AMD EPYC).", "BoltzTraP2, band interpolation and search for valleys (27 atoms, 38 bands, 51 irreducible k-points): 2 s on 4 vCPUs (AMD EPYC).", "Together these used 41 vCPU-minutes."]}}